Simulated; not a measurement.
{"formula": "Sc4CoNi2Pt", "space_group": "R-3m", "property": "phonon-limited electrical resistivity", "method": {"name": "An attempt at harmonic phonons and their coupling to each spin's electrons by linear response in PBEsol, without spin–orbit coupling", "program": "dft", "known_error": "It leaves out magnons and disorder of the spins, and in our tests it gave 0.24 to 0.79 times the measured resistivities of seven magnets that are ordered at 300 K, and Fe's current a polarisation of 21%, against 77% measured in a film (arXiv:2412.20531)."}, "notes": ["It's in PBEsol since we don't run r²SCAN's linear response on magnets.", "The remaining notes are on the crystal's structure and ground state.", "r²SCAN puts the magnetic metals Cr, Fe and Co too low in energy beside many of their compounds, so one that has been made can seem unstable, most of all where that element is among its competing phases.", "r²SCAN can give a metal moments that are too large, or that the real one lacks, and can choose the wrong order."], "values": {"resistivity_300K_microohm_cm": null}, "structure": {"cell": {"a": 4.509, "c": 22.136}, "sites": [["Sc", "6c", 0, 0, 0.1225], ["Sc", "6c", 0, 0, 0.3727], ["Co", "3a", 0, 0, 0], ["Ni", "6c", 0, 0, 0.2508], ["Pt", "3b", 0, 0, 0.5]], "relaxed_in": "r²SCAN", "starting_structure": "a calculated one from the Alexandria database"}, "ground_state": {"method": "r²SCAN", "program": "dft", "energy_above_hull_meV_per_atom": 10, "magnetic_order": "antiferromagnetic"}, "notes_on_the_results": {"notes": ["No value is given. PBEsol loses its moments, so the response would be of another state than the ground state's. Either state may be the real one."]}, "run_times": {"this_property": ["PBEsol single point, 2 runs (16 atoms): 22 s (49 k-points, spin-polarised) and 32 s (432 k-points) on 4 vCPUs (Intel Xeon).", "PBEsol single point (16 atoms, 432 k-points, spin-polarised): 18 s on 16 vCPUs (Intel Xeon).", "PBEsol relaxation (16 atoms, 128 k-points, spin-polarised, 6 steps): 30 s on 16 vCPUs (Intel Xeon).", "Together these used 16 vCPU-minutes."]}}